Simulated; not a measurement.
{"formula": "RbMnO4", "space_group": "Pnma", "property": "spin–orbit splittings at the band edges", "method": {"name": "r²SCAN with spin–orbit coupling", "program": "dft", "known_error": "In our tests on 11 semiconductors with no atom heavier than tellurium, r²SCAN's split-off energies were typically 5% under the measured ones (in Carrier and Wei, arXiv:cond-mat/0403409), while its gaps are usually too narrow, and its spin splittings have had only one test against measurement (Sakano et al., arXiv:1205.3005)."}, "notes": ["The bands, and so the gap, were made self-consistent with spin–orbit coupling, with no atom moved.", "The crystal has an inversion, which with time reversal keeps every level twofold, so no band's spins are split.", "Coordinates of k are in the reciprocal axes of the conventional cell.", "The remaining notes are on the crystal's structure and ground state.", "The gap in r²SCAN is typically 20 to 30% too narrow, by our tests."], "structure": {"cell": {"a": 9.574, "b": 5.62, "c": 7.626}, "sites": [["Rb", "4c", 0.1904, 0.25, 0.1513], ["Mn", "4c", 0.0467, 0.25, 0.7058], ["O", "4c", 0.1427, 0.25, 0.5354], ["O", "4c", 0.3855, 0.25, 0.8469], ["O", "8d", 0.0795, 0.0185, 0.8203]], "relaxed_in": "r²SCAN", "starting_structure": "a measured one from the Crystallography Open Database"}, "values": {"r²SCAN_gap_without_the_coupling_eV": 2.28, "r²SCAN_gap_with_the_coupling_eV": 2.28, "valence_top_at": "near k = (0, 0, 0.42)", "conduction_bottom_at": "Γ", "valence_spin_splitting_meV": 0, "valence_spin_splitting_coefficient_α_eV_Å": 0, "conduction_spin_splitting_meV": 0, "conduction_spin_splitting_coefficient_α_eV_Å": 0}, "ground_state": {"method": "r²SCAN", "program": "dft", "energy_above_hull_meV_per_atom": 12, "magnetic_order": "none"}, "notes_on_the_results": {"notes": ["Without the coupling, neither edge is a threefold level that lies clear of the other bands, so no split-off energy is given."]}, "run_times": {"this_property": ["r²SCAN+SOC single point with band energies (24 atoms, 24 k-points, with a search for the band edges over many further k-points): 19 s on 16 vCPUs (AMD EPYC)."]}}